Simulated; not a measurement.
{"formula": "CoRh2Ga8", "space_group": "C2/m", "property": "orbital make-up of the electronic states", "method": {"name": "r²SCAN, with Löwdin's projections of the states", "program": "our DFT code", "known_error": "In our tests on 61 crystals, our DFT code and VASP agreed within 0.05 eV on a centre and 1 point on a share nine times in ten, but another choice of orbitals often changes a share by 10 to 60% of itself, and typically moves a centre by 0.1 eV, or by 0.3 for an early metal's d and 0.7 for a metal's p."}, "notes": ["Our DFT code projects the states on free atoms' orbitals, made orthogonal by Löwdin's method, and our own script averages over energy, so counts and shares are approximate.", "A shell's centre is the mean energy of the middle 80% of its filled states, over all its element's atoms, and its marks are the means around their 10% and 90% points. Its count includes its share of the bonds, so a formally empty shell has one too.", "Energies are from the Fermi level, and states are counted down to −12 eV, or −17 for Ga 4s and Ga 4p. A shell may have gaps between its marks, so its centre is a mean and needn't be a level. Weight in a distant band can pull a mark far out, and the centre too.", "Densities of states are of both spins, and are converged to about 5%, except beside narrow peaks and in dips. Those at the Fermi level are averaged over about 0.1 eV, so beside a steep edge they take in its tail.", "The rest of the states lies in shells that aren't named, such as most elements' outer s, or in no orbital, as between the atoms. Most metals' empty p shells aren't projected on, so their neighbours' counts and shares take in part of that weight.", "The remaining notes are on the crystal's structure and ground state.", "r²SCAN puts the magnetic metals Cr, Fe and Co too low in energy beside many of their compounds, so one that has been made can seem unstable, most of all where that element is among its competing phases."], "values": {"filled_shells": {"Co 3d": {"electrons_per_atom": 8.0, "centre_eV": -1.73, "lower_mark_eV": -3.3, "upper_mark_eV": -0.7}, "Rh 4d": {"electrons_per_atom": 8.4, "centre_eV": -2.9, "lower_mark_eV": -5.3, "upper_mark_eV": -1.3}, "Ga 4s": {"electrons_per_atom": 1.0, "centre_eV": -6.74, "lower_mark_eV": -10.5, "upper_mark_eV": -2.2}, "Ga 4p": {"electrons_per_atom": 2.0, "centre_eV": -4.35, "lower_mark_eV": -9.2, "upper_mark_eV": -1.0}}, "states_at_the_fermi_level_per_eV_per_atom": 0.35, "mean_states_per_eV_per_atom_in_ranges_from_the_fermi_level": {"−1.5 to 0 eV": 0.51, "−0.3 to 0 eV": 0.4, "0 to 0.3 eV": 0.3, "0 to 1.5 eV": 0.29}, "shares_at_the_fermi_level_percent": {"Ga 4p": 43, "Rh 4d": 27, "Co 3d": 18, "Ga 4s": 9, "the rest": 3}, "states_at_the_fermi_level_per_eV_per_atom_of_its_element": {"Co 3d": 0.68, "Rh 4d": 0.53, "Ga 4s": 0.043, "Ga 4p": 0.21}}, "structure": {"cell": {"a": 16.568, "b": 3.964, "c": 5.211, "beta": 104.59}, "sites": [["Co", "2a", 0, 0, 0], ["Rh", "4i", 0.308, 0, 0.3814], ["Ga", "4i", 0.1022, 0, 0.7591], ["Ga", "4i", 0.139, 0, 0.2946], ["Ga", "4i", 0.2777, 0, 0.8679], ["Ga", "4i", 0.4737, 0, 0.7197]], "relaxed_in": "r²SCAN", "starting_structure": "a calculated one from the Alexandria database"}, "ground_state": {"method": "r²SCAN", "program": "our DFT code", "energy_above_hull_meV_per_atom": 75, "magnetic_order": "none"}, "notes_on_the_results": {"notes": ["Within 1.5 eV of the Fermi level the density of states, per eV and atom and averaged over about 0.1 eV, is highest (0.93) at the lower end of that range. Within 1.5 eV of the Fermi level it is lowest (0.20) at +1.20 eV."]}, "run_times": {"this_property": ["Our DFT code, r²SCAN single point with density of states (11 atoms, 567 k-points, 3,757-point k-mesh for the density of states): 98 s on 16 vCPUs (Intel Xeon)."]}}